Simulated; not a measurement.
{"material": "amorphous SiO₂/largely crystalline HfO₂ with an oxide layer of 50% Ge and 50% La, at 3.6×10¹⁴ cations/cm²", "family": "thinner and thicker dipole layers between amorphous silica and largely crystalline hafnia", "design": {"dopant": "La", "codopant": "Ge", "share": 50, "cations": 4}, "added_cations_1e14_per_cm2": {"Ge": 1.81, "La": 1.81}, "method": "Learned potentials made this structure. NEP89 quenched the two films, and PET-MAD relaxed them, and then, with every mass set to 25 u, melted the middle of the stack at 5000 K, held it at 3200 K for 4.5 ps, cooled it to 1400 K in 9 ps and then to 100 K, and relaxed it. r²SCAN at 500 eV (PAW, Γ point, dipole correction) then relaxed it for up to 12 steps, towards 0.12 eV/Å. Atoms tagged 0 stayed where the potentials put them, and those tagged 2 moved as one body. The undoped stacks' and crystalline oxides' values were calculated beforehand in the DFT code, with the same PAW files. A threshold shift is the vacuum step of a blank, which is the same stack with a layer of HfO₂, less this stack's. The blank's layer has as many cations as this one. What HSE06 adds to the blank is taken from a blank with eight. No cell was tested for whether bonds still join the silica to the hafnia.", "check_against_measurements": "At this dose the method failed its check. With La, Al and Y, mean shifts from the blank were 0.165 V off, where predicting no shift gives 0.166, though the three came out in the measured order. From the stack with no layer, which wasn't the check's zero, they were 0.05 V off. The measured values were interpolated or scaled from other doses, and the other elements and quantities are unchecked at this one. No measured shift was compared for Ge. Measured with La alone, in other stacks: −55 mV for each 10¹⁴/cm² (Suarez-Segovia et al., IEEE Electron Device Letters), and −0.35 V from a cap of unknown dose (Sato et al., VLSI Symposium 2008).", "limits": "There is no silicon channel, gate metal or fixed charge, and the layer was put at the interface by hand. The potentials have no explicit long-range electrostatics. PET-MAD's energies favour large dipoles more than r²SCAN's do, so it probably exaggerates differences between layers. The slab's free faces can set its gap. The melt's height is fixed by an assumed volume for each oxide, which the added thickness mostly repeats.", "note": "This is one small glass. Its step scatters from glass to glass by 0.6 to 1.2 V, depending on the layer, so only the mean of many is a prediction. A state's shares are as the DFT code divides it among the atoms, and another division would give other shares.", "zero_of_the_shifts": "The blank only adds HfO₂ to HfO₂, which should shift nothing, yet its vacuum step lies 0.21 ± 0.05 V from that of the stack with no layer, for an unknown cause. So the zero of these shifts is unsure by about that much, and those from the blank were mostly more negative than the measured ones.", "threshold_shift_of_all_cells_V": {"mean": -0.225, "standard_error": 0.069, "cells": 127, "mean_from_the_stack_with_no_layer": -0.007}, "r2SCAN": {"vacuum_step_hafnia_less_silica_eV": -1.219, "slab_gap_eV": 4.46, "highest_filled_state_shares": {"Si": 0.0, "O": 0.95, "Hf": 0.04, "Ge": 0.01, "La": 0.0}, "lowest_empty_state_shares": {"Si": 0.01, "O": 0.28, "Hf": 0.16, "Ge": 0.0, "La": 0.56}, "threshold_shift_V": -0.359, "largest_force_left_eV_per_angstrom": 0.101, "dopants": {"Ge": {"effective_coordination_number": 3.96, "oxygen_bond_angstrom": 1.736, "share_of_its_oxygens_on_Si": 0.57, "share_of_its_oxygens_on_Hf": 0.29}, "La": {"effective_coordination_number": 4.85, "oxygen_bond_angstrom": 2.396, "share_of_its_oxygens_on_Si": 0.78, "share_of_its_oxygens_on_Hf": 0.56}}, "Si_O_Si_bridges": 42, "oxygens_on_one_Si": 12, "O_O_bonds": 0}, "structure_from_the_learned_potentials": {"cell_angstrom": [10.5, 10.5, 28.0], "elements": "Si O O O O Si O Si O O O O O O O O Si O O O O Si Si O Si Si Si Si O O O O O O O O O Si O O O Si Si O O O Si O Si Si Si Si O O Si O O O O O O O Si Si O O Si Si O Si O O O O O O O Hf O O O O O O Hf Hf Hf Hf Hf Hf Hf O O Hf Hf Hf Hf Hf Hf Hf Hf Hf Hf O O O O O Hf O O O Hf O O Hf O O O O O O O O O O O O O Hf O O Hf O O O O O Hf O O O O O Ge La O Ge La O O O O O O", "tags": "00000110011001011111111110001000100000011011111001110100100101001111111022111212111212111222212111111221221221112122111222122212221122221112211211111111111", "positions_angstrom": [[9.438, 1.567, 7.35], [3.667, 6.087, 7.509], [10.252, 8.343, 5.73], [7.912, 2.169, 7.503], [0.241, 3.894, 8.631], [2.016, 8.029, 13.553], [8.994, 8.13, 15.371], [0.986, 3.529, 7.258], [6.335, 0.138, 7.264], [7.127, 5.838, 11.485], [4.8, 10.321, 10.805], [3.45, 8.221, 9.033], [4.907, 9.695, 5.373], [1.421, 2.105, 10.623], [9.073, 8.654, 8.229], [2.662, 2.888, 15.29], [0.686, 5.598, 12.341], [7.484, 0.1, 10.785], [0.777, 5.326, 10.717], [5.276, 9.958, 13.199], [3.169, 8.593, 12.512], [6.231, 6.856, 10.607], [8.826, 9.845, 11.392], [1.855, 4.682, 13.001], [10.09, 4.906, 9.683], [6.342, 1.71, 7.62], [2.511, 9.424, 8.443], [1.383, 8.343, 5.933], [1.166, 9.29, 14.076], [2.467, 2.821, 7.38], [5.47, 8.047, 7.313], [5.261, 2.635, 6.804], [7.543, 3.708, 12.877], [9.355, 0.16, 6.569], [1.267, 4.969, 6.584], [10.402, 2.577, 6.494], [9.43, 6.233, 8.97], [3.481, 10.419, 5.784], [10.253, 1.352, 8.744], [1.714, 10.23, 9.57], [5.126, 6.29, 9.541], [2.72, 5.62, 6.263], [6.039, 3.152, 13.185], [8.899, 4.168, 10.529], [5.942, 1.709, 9.261], [5.49, 7.872, 11.599], [3.158, 1.425, 14.726], [7.583, 8.795, 5.984], [6.082, 9.27, 6.449], [6.063, 0.906, 10.708], [4.601, 9.168, 11.992], [8.783, 7.654, 9.408], [2.229, 6.995, 5.499], [10.102, 0.296, 11.144], [9.071, 9.065, 6.64], [2.196, 9.582, 5.214], [2.006, 0.631, 15.595], [1.453, 8.596, 7.539], [3.56, 4.339, 5.596], [7.189, 7.584, 9.544], [3.37, 10.364, 7.425], [1.019, 7.141, 12.646], [4.518, 7.212, 8.322], [3.714, 2.834, 6.283], [8.531, 9.494, 12.908], [9.596, 5.35, 12.711], [0.776, 10.09, 15.413], [8.287, 4.77, 11.925], [3.175, 1.451, 13.154], [0.622, 0.873, 10.025], [5.83, 2.021, 11.927], [3.457, 1.497, 5.353], [0.331, 9.885, 20.759], [3.835, 2.111, 20.967], [0.31, 6.593, 17.144], [4.822, 4.212, 12.911], [7.473, 1.211, 17.155], [7.334, 0.638, 22.348], [5.672, 3.518, 19.08], [7.33, 9.884, 20.761], [5.345, 0.824, 18.276], [5.524, 6.091, 18.892], [2.076, 3.534, 19.05], [5.582, 7.045, 22.779], [7.26, 4.964, 18.659], [3.833, 0.637, 22.347], [9.076, 2.332, 17.63], [7.208, 10.328, 18.658], [2.171, 7.472, 17.269], [2.082, 8.476, 21.244], [9.083, 3.229, 21.263], [9.08, 4.603, 22.733], [2.083, 1.788, 22.783], [8.915, 7.51, 17.296], [5.582, 8.475, 21.243], [0.344, 10.186, 18.665], [1.905, 2.463, 17.289], [5.835, 2.42, 16.864], [5.59, 7.601, 17.378], [3.921, 4.832, 18.656], [3.806, 10.086, 18.715], [7.331, 5.895, 22.358], [3.832, 5.896, 22.358], [5.549, 8.83, 19.146], [9.081, 7.044, 22.779], [5.581, 9.85, 22.711], [7.273, 8.888, 17.345], [2.08, 4.603, 22.732], [5.583, 3.227, 21.264], [7.12, 10.489, 15.017], [9.025, 6.031, 18.85], [1.974, 8.755, 19.079], [0.332, 5.894, 22.357], [5.881, 2.862, 14.791], [3.83, 4.635, 20.778], [0.333, 0.638, 22.347], [4.512, 0.743, 15.509], [9.044, 0.792, 19.033], [2.172, 6.054, 18.77], [0.331, 4.636, 20.777], [5.582, 4.603, 22.732], [7.332, 4.637, 20.777], [3.996, 3.415, 17.182], [0.332, 2.113, 20.968], [9.085, 9.848, 22.712], [2.081, 7.044, 22.777], [9.836, 0.266, 15.098], [3.832, 7.359, 20.962], [0.331, 7.358, 20.96], [9.082, 8.474, 21.244], [3.771, 8.796, 17.228], [9.068, 3.543, 19.18], [2.084, 3.227, 21.264], [9.083, 1.787, 22.785], [7.332, 7.358, 20.961], [7.334, 2.113, 20.969], [0.234, 1.249, 17.299], [7.429, 3.671, 17.088], [0.329, 5.088, 18.654], [5.585, 1.788, 22.786], [2.083, 9.85, 22.712], [3.886, 6.174, 16.927], [9.334, 8.746, 18.928], [3.827, 9.884, 20.759], [8.571, 9.621, 14.626], [3.595, 5.024, 14.796], [0.275, 3.729, 17.139], [5.524, 9.825, 14.891], [3.075, 3.083, 11.586], [9.254, 8.396, 10.753], [2.491, 7.195, 14.879], [2.284, 0.856, 18.54], [0.79, 9.188, 16.792], [7.233, 6.369, 17.066], [5.45, 8.18, 15.386]]}, "structure_after_r2SCAN": {"cell_angstrom": [10.5, 10.5, 28.0], "elements": "Si O O O O Si O Si O O O O O O O O Si O O O O Si Si O Si Si Si Si O O O O O O O O O Si O O O Si Si O O O Si O Si Si Si Si O O Si O O O O O O O Si Si O O Si Si O Si O O O O O O O Hf O O O O O O Hf Hf Hf Hf Hf Hf Hf O O Hf Hf Hf Hf Hf Hf Hf Hf Hf Hf O O O O O Hf O O O Hf O O Hf O O O O O O O O O O O O O Hf O O Hf O O O O O Hf O O O O O Ge La O Ge La O O O O O O", "tags": "00000110011001011111111110001000100000011011111001110100100101001111111022111212111212111222212111111221221221112122111222122212221122221112211211111111111", "positions_angstrom": [[9.438, 1.567, 7.35], [3.667, 6.087, 7.509], [10.252, 8.343, 5.73], [7.912, 2.169, 7.503], [0.241, 3.894, 8.631], [2.073, 8.215, 13.402], [9.198, 8.459, 15.191], [0.986, 3.529, 7.258], [6.335, 0.138, 7.264], [7.214, 5.914, 11.474], [4.91, 10.365, 10.672], [3.45, 8.221, 9.033], [4.907, 9.695, 5.373], [1.489, 2.17, 10.535], [9.073, 8.654, 8.229], [2.876, 3.078, 15.153], [0.785, 5.695, 12.287], [7.575, 0.16, 10.622], [0.859, 5.357, 10.668], [5.383, 10.102, 13.04], [3.198, 8.816, 12.376], [6.262, 6.894, 10.609], [8.882, 9.913, 11.299], [1.969, 4.804, 12.949], [10.129, 4.927, 9.675], [6.342, 1.71, 7.62], [2.511, 9.424, 8.443], [1.383, 8.343, 5.933], [1.095, 9.398, 13.868], [2.467, 2.821, 7.38], [5.47, 8.047, 7.313], [5.261, 2.635, 6.804], [7.66, 3.797, 12.872], [9.355, 0.16, 6.569], [1.267, 4.969, 6.584], [10.402, 2.577, 6.494], [9.43, 6.233, 8.97], [3.481, 10.419, 5.784], [10.253, 1.352, 8.744], [1.735, 10.247, 9.564], [5.167, 6.308, 9.536], [2.72, 5.62, 6.263], [6.128, 3.274, 13.064], [8.972, 4.196, 10.553], [5.958, 1.792, 9.234], [5.481, 7.887, 11.598], [3.327, 1.63, 14.524], [7.583, 8.795, 5.984], [6.082, 9.27, 6.449], [6.154, 0.968, 10.652], [4.674, 9.27, 11.887], [8.807, 7.668, 9.415], [2.229, 6.995, 5.499], [10.173, 0.358, 11.144], [9.071, 9.065, 6.64], [2.196, 9.582, 5.214], [2.164, 0.753, 15.208], [1.453, 8.596, 7.539], [3.56, 4.339, 5.596], [7.212, 7.651, 9.565], [3.37, 10.364, 7.425], [1.153, 7.234, 12.516], [4.518, 7.212, 8.322], [3.714, 2.834, 6.283], [8.492, 9.612, 12.8], [9.703, 5.462, 12.678], [0.858, 10.34, 15.148], [8.383, 4.859, 11.923], [3.386, 1.742, 12.955], [0.674, 0.919, 10.005], [6.006, 2.083, 11.874], [3.457, 1.497, 5.353], [0.65, 10.418, 20.541], [4.154, 2.645, 20.749], [0.609, 7.006, 16.948], [4.953, 4.356, 12.69], [7.774, 1.674, 16.94], [7.653, 1.172, 22.13], [5.979, 3.979, 18.821], [7.649, 10.418, 20.543], [5.642, 1.285, 18.081], [5.84, 6.55, 18.705], [2.391, 4.027, 18.862], [5.901, 7.579, 22.561], [7.602, 5.439, 18.441], [4.152, 1.171, 22.128], [9.39, 2.796, 17.392], [7.549, 10.788, 18.432], [2.48, 7.882, 17.008], [2.401, 9.01, 21.026], [9.402, 3.763, 21.045], [9.4, 5.137, 22.515], [2.402, 2.322, 22.565], [9.258, 7.979, 17.136], [5.902, 9.009, 21.025], [0.655, 10.664, 18.432], [2.201, 2.925, 17.132], [6.125, 2.886, 16.784], [5.918, 8.024, 17.195], [4.218, 5.328, 18.434], [4.111, 10.517, 18.483], [7.65, 6.429, 22.14], [4.151, 6.429, 22.139], [5.861, 9.316, 18.928], [9.4, 7.578, 22.561], [5.9, 10.383, 22.492], [7.587, 9.348, 17.132], [2.399, 5.137, 22.514], [5.902, 3.761, 21.046], [7.248, 10.872, 14.821], [9.347, 6.525, 18.687], [2.284, 9.256, 18.855], [0.651, 6.428, 22.138], [5.926, 3.16, 14.695], [4.149, 5.169, 20.56], [0.652, 1.172, 22.129], [4.643, 0.962, 15.322], [9.372, 1.297, 18.802], [2.488, 6.54, 18.55], [0.65, 5.17, 20.559], [5.901, 5.137, 22.514], [7.652, 5.171, 20.559], [4.239, 3.915, 16.946], [0.652, 2.647, 20.75], [9.404, 10.382, 22.494], [2.4, 7.578, 22.559], [9.946, 0.587, 14.883], [4.151, 7.893, 20.744], [0.65, 7.892, 20.742], [9.402, 9.008, 21.026], [4.077, 9.202, 17.016], [9.388, 4.035, 18.946], [2.403, 3.761, 21.045], [9.402, 2.321, 22.567], [7.651, 7.892, 20.743], [7.653, 2.647, 20.751], [0.548, 1.695, 17.032], [7.731, 4.136, 16.869], [0.633, 5.557, 18.445], [5.904, 2.322, 22.568], [2.402, 10.384, 22.494], [4.205, 6.589, 16.708], [9.595, 9.266, 18.76], [4.146, 10.417, 20.541], [8.666, 9.927, 14.477], [3.845, 5.221, 14.641], [0.6, 4.194, 16.938], [5.688, 10.121, 14.719], [3.109, 3.314, 11.384], [9.335, 8.439, 10.722], [2.655, 7.478, 14.747], [2.599, 1.312, 18.301], [0.917, 9.554, 16.607], [7.578, 6.826, 16.903], [5.771, 8.474, 15.212]]}, "run_times": ["melt and quench of 2 cells with the learned potential PET-MAD, 64 runs (155 atoms): 2,180 to 5,433 s each on 4 vCPUs (AMD EPYC, Intel Xeon).", "r²SCAN relaxation, 128 runs (155 atoms): 104 to 811 s each on 16 vCPUs (AMD EPYC, Intel Xeon).", "HSE06 single point, 4 runs (155 atoms): 494 to 588 s each on 16 vCPUs (AMD EPYC)."]}